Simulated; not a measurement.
{"formula": "Sc2SeS", "space_group": "R3m", "property": "Bader charges", "method": {"name": "r²SCAN, with Bader's analysis of the density", "program": "our DFT code", "known_error": "In our tests on over 100 crystals, our DFT code's and VASP's mean charges of an element differed by 0.01 e in the median, and by about 0.3 e at most, in perchlorates, where our DFT code's match a calculation with all the electrons."}, "notes": ["Sites are numbered by element in the order of the structure's list, and are given only where an element's atoms differ by 0.05 e or more.", "A Bader charge is not an oxidation state: in a salt it's usually smaller, and in an alloy it also counts how the atoms share the space.", "Our own script averages the atoms' charges, and gives any maximum of the density on a bond between two like atoms of a non-metal or metalloid to those atoms.", "Electrons between the atoms, as in an electride, count as an atom's unless the density has a maximum there."], "caution": "The crystal's structure or ground state is in some doubt; see the notes after the results.", "structure": {"cell": {"a": 3.685, "c": 19.399}, "sites": [["Sc", "3a", 0, 0, 0], ["Sc", "3a", 0, 0, 0.1853], ["Se", "3a", 0, 0, 0.4241], ["S", "3a", 0, 0, 0.5951]], "relaxed_in": "r²SCAN", "starting_structure": "a calculated one from the Alexandria database"}, "values": {"mean_charges_e": {"Sc": 1.58, "Se": -1.41, "S": -1.75}, "charges_of_unlike_sites_e": {"Sc1": 1.64, "Sc2": 1.52}, "mean_basin_volumes_Å3": {"Sc": 11.5, "Se": 28.3, "S": 24.8}}, "ground_state": {"method": "r²SCAN", "program": "our DFT code", "energy_above_hull_meV_per_atom": 39, "magnetic_order": "none"}, "notes_on_the_results": {"notes": ["The remaining notes are on the crystal's structure and ground state.", "The crystal lies 39 meV per atom above another structure of this formula, one built by analogy with a form of Sc₂CSe, in space group P6_3/mmc."]}, "run_times": {"this_property": ["Our DFT code, r²SCAN single point with Bader charges (4 atoms, 2,916 k-points): 16 s on 4 vCPUs (AMD EPYC)."]}}